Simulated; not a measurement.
{"formula": "Sc2CoP", "space_group": "Amm2", "property": "electric field gradients and quadrupole couplings", "method": {"name": "r²SCAN", "program": "dft", "known_error": "In our tests on 74 crystals, none a known magnet or with a U, 83 quadrupole couplings lay typically 10% from the measured ones, but small ones can be far off, and in four salts with nearly degenerate d orbitals Fe's Mössbauer splittings were mostly 1.6 to 3 times too large."}, "notes": ["The gradients are for atoms at rest. Vzz is the tensor's principal value of largest size. A coupling is the size of eQVzz/h, for the isotope's tabulated quadrupole moment Q (Stone, IAEA, INDC(NDS)-0833, 2021). A site's number counts its element's sites in the structure's order.", "The gradients are those of the magnetic state, whose order, uneven filling of the orbitals or slight distortion can give a site a gradient or an asymmetry that the structure's symmetry forbids. Where it makes a site's atoms differ, the largest is given. An NQR line leaves out the hyperfine field of that order, which would split it.", "The remaining notes are on the crystal's structure and ground state.", "r²SCAN puts the magnetic metals Cr, Fe and Co too low in energy beside many of their compounds, so one that has been made can seem unstable, most of all where that element is among its competing phases.", "r²SCAN can give a metal moments that are too large, or that the real one lacks, and can choose the wrong order."], "caution": "Some of these results are doubtful; see the notes after them.", "values": {"sites": {"Sc1": {"Vzz_1e21_V_per_m2": -2.84, "asymmetry": 0.09, "Vzz_axis": "along c (towards a neighbouring Co)", "isotope": "45Sc", "quadrupole_coupling_size_MHz": 15.1, "highest_NQR_line_MHz": 3.23}, "Sc2": {"Vzz_1e21_V_per_m2": 2.08, "asymmetry": 0.67, "Vzz_axis": "along c (towards a neighbouring P)", "isotope": "45Sc", "quadrupole_coupling_size_MHz": 11.1, "highest_NQR_line_MHz": 2.26}, "Co": {"Vzz_1e21_V_per_m2": 4.66, "asymmetry": 0.54, "isotope": "59Co", "quadrupole_coupling_size_MHz": 47.4, "highest_NQR_line_MHz": 9.84}, "P": {"Vzz_1e21_V_per_m2": -1.99, "asymmetry": 0.17}}}, "structure": {"cell": {"a": 3.794, "b": 3.593, "c": 9.815}, "sites": [["Sc", "2a", 0, 0, 0], ["Sc", "2b", 0.5, 0, 0.2828], ["Co", "2a", 0, 0, 0.7156], ["P", "2b", 0.5, 0, 0.5693]], "relaxed_in": "r²SCAN", "starting_structure": "a calculated one from the Alexandria database"}, "ground_state": {"method": "r²SCAN", "program": "dft", "energy_above_hull_meV_per_atom": 36, "magnetic_order": "antiferromagnetic"}, "notes_on_the_results": {"notes": ["At Co and P, a coarser mesh of k-points may change the gradient by up to a quarter, or by 0.04 × 10²¹ V/m² where it is small."]}, "run_times": {"this_property": ["r²SCAN single point with electric field gradients, 2 runs (8 atoms, spin-polarised): 74 s (1,400 k-points) and 2.5 min (2,880 k-points) on 16 vCPUs (AMD EPYC)."]}}